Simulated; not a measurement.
{"formula": "Ta2Se3", "space_group": "P2_1/m", "property": "lattice thermal conductivity", "of": {"temperature_K": 300}, "method": {"name": "harmonic phonons by finite displacements in r²SCAN", "program": "Our DFT code for the forces and phonopy 4.13 for the interpolation, with our own scripts for the force constants and sums", "known_error": "In our tests of r²SCAN, 11 of 136 crystals with a measured structure had an imaginary mode, and in 7 crystals whose lowest mode was at 20i to 73i cm⁻¹, VASP's lay within 9 cm⁻¹ of it."}, "notes": ["The electrons are smeared by 0.15 eV, which weakens any anomaly that comes from the Fermi surface.", "In a metal an imaginary mode can depend on the functional: in our test on a compound without moments, one of about 70i cm⁻¹ in r²SCAN was a real 75 in PBEsol.", "The k-points can move a metal's low modes far: in our tests a denser mesh raised one by half in one metal, and made a large imaginary one real in another.", "Wavevectors q are in the reciprocal axes of the conventional cell.", "The values leave out spin–orbit coupling.", "The remaining notes are on the crystal's structure and ground state.", "A real form can lie above another if it is made at high pressure or temperature. DFT can also misrank two forms, as r²SCAN puts rutile above anatase, and hcp Co above bcc."], "caution": "Some of these results are doubtful; see the notes after them.", "structure": {"cell": {"a": 6.608, "b": 3.427, "c": 9.282, "beta": 104.54}, "sites": [["Ta", "2e", 0.1141, 0.25, 0.1331], ["Ta", "2e", 0.3245, 0.25, 0.5008], ["Se", "2e", 0.5251, 0.25, 0.2953], ["Se", "2e", 0.729, 0.25, 0.0125], ["Se", "2e", 0.9666, 0.25, 0.6579]], "relaxed_in": "r²SCAN", "starting_structure": "a calculated one from the Materials Project"}, "values": {"conductivity_W_per_m_K": null}, "ground_state": {"method": "r²SCAN", "program": "our DFT code", "energy_above_hull_meV_per_atom": 19, "magnetic_order": "none"}, "notes_on_the_results": {"notes": ["No conductivity was calculated, since the Boltzmann equation needs every phonon to be real.", "The imaginary modes weren't calculated again with more k-points, although too few can make one where the bands are steep.", "There are imaginary modes at 3 of the 8 wavevectors that were calculated. The lowest calculated mode is 29i cm⁻¹ at q = (1/2, 1/2, 0). It has 85% of its kinetic energy on Ta and 15% on Se. Ta moves furthest. So the crystal, as calculated, would distort at 0 K, unless zero-point motion prevents it. Heat can make such a structure stable, which harmonic phonons can't show.", "The remaining notes are on the crystal's structure and ground state.", "Another structure of this formula, one built by analogy with a form of Nb₂Te₃, in space group C2/m, lies 6 meV per atom below the crystal."]}, "run_times": {"this_property": ["Our DFT code, r²SCAN single point, 83 runs: from 15 s (10 atoms, 384 k-points) to 1.9 min (20 atoms, 192 k-points) on 16 vCPUs (AMD EPYC), summing to 85 min.", "phonopy, phonon spectrum and thermal properties from given force constants (10 atoms): 2 s on 4 vCPUs (Intel Xeon).", "phonopy, phonon density of states from given force constants (10 atoms): 1 s on 4 vCPUs (Intel Xeon).", "Together these used 23 vCPU-hours."]}}